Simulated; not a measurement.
{"formula": "Fr3La(PO4)2", "space_group": "P-3m1", "property": "electric field gradients and quadrupole couplings", "method": {"name": "r²SCAN", "program": "dft", "known_error": "In our tests on 74 crystals, 83 quadrupole couplings of various elements lay typically 10% from the measured ones, and within 25% four times in five, though small ones can be far off."}, "notes": ["The gradients are for atoms at rest. Vzz is the tensor's principal value of largest size. A coupling is the size of eQVzz/h, for the isotope's tabulated quadrupole moment Q (Stone, IAEA, INDC(NDS)-0833, 2021). A site's number counts its element's sites in the structure's order.", "We haven't compared a gradient at Fr1 and Fr2 with measurement, so the known error doesn't cover it.", "The values leave out spin–orbit coupling.", "The remaining notes are on the crystal's structure and ground state.", "Nearly all the compounds of Fr from which the hull is built are copies of like elements' compounds, so a missing competing phase is likelier than usual.", "The gap in r²SCAN is typically 20 to 30% too narrow, by our tests."], "structure": {"cell": {"a": 6.006, "c": 8.763}, "sites": [["Fr", "1a", 0, 0, 0], ["Fr", "2d", "1/3", "2/3", 0.2321], ["La", "1b", 0, 0, 0.5], ["P", "2d", "1/3", "2/3", 0.7142], ["O", "2d", "1/3", "2/3", 0.8882], ["O", "6i", 0.1927, 0.8073, 0.6536]], "relaxed_in": "r²SCAN", "starting_structure": "a guess, made by putting other elements into another crystal's structure, with its cell estimated from like compounds, by learned potentials and a fit to DFT's volumes"}, "values": {"sites": {"Fr1": {"Vzz_1e21_V_per_m2": 3.46, "asymmetry": 0.0}, "Fr2": {"Vzz_1e21_V_per_m2": 1.75, "asymmetry": 0.0}, "La": {"Vzz_1e21_V_per_m2": 8.56, "asymmetry": 0.0, "Vzz_axis": "along c", "isotope": "139La", "quadrupole_coupling_size_MHz": 42.6, "highest_NQR_line_MHz": 9.14}, "P": {"Vzz_1e21_V_per_m2": -1.87, "asymmetry": 0.0}, "O1": {"Vzz_1e21_V_per_m2": 7.51, "asymmetry": 0.0, "isotope": "17O", "quadrupole_coupling_size_MHz": 4.65, "highest_NQR_line_MHz": 1.39}, "O2": {"Vzz_1e21_V_per_m2": 8.53, "asymmetry": 0.01, "isotope": "17O", "quadrupole_coupling_size_MHz": 5.28, "highest_NQR_line_MHz": 1.58}}}, "ground_state": {"method": "r²SCAN", "program": "dft", "energy_above_hull_meV_per_atom": 0, "magnetic_order": "none"}, "run_times": {"this_property": ["r²SCAN single point with electric field gradients (14 atoms, 144 k-points): 8 s on 4 vCPUs (AMD EPYC)."]}}